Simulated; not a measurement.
{"material": "PdCoO₂ on AlSb(001)", "family": "semiconductors under one contact", "design": {"semiconductor": "AlSb", "face": "(001)", "contact": "PdCoO2"}, "name": "PdCoO₂ on AlSb(001)", "semiconductor": "AlSb", "semiconductor_face": "(001)", "contact": "PdCoO2", "contact_structure": "delafossite", "contact_space_group": "R-3m", "spin": "none, so any magnetic order is left out", "terminating_element": null, "segregated_element": null, "method": "Periodic cells of alternating semiconductor and contact, each with two interfaces and its own orientation of the contact, which takes the strain. The learned potential PET-MAD chose each cell's endings and arrangement. Our DFT code then relaxed all but the semiconductor's middle in r²SCAN (PAW, 480 eV). A barrier joins r²SCAN's Fermi level to the bulk's HSE06 band edges through the electrostatic potential in that middle, with spin–orbit coupling in the valence edge. It and the interface energy are means of the cell's two interfaces. The interface energy is against the bulk semiconductor and the strained contact, whose strain energy is the learned potential's, at the chemical potentials given, which are in the middle of any range that is left free, and against the pure element for any added atoms. That with no reservoir has each cell at the potentials that favour it least, of those that the two crystals allow. A relaxation has settled once its forces are under 0.12 eV/Å and the next step promises under 0.03 eV, or once they are under 0.35 eV/Å and two steps have gained under 0.03 eV.", "check_against_measurements": {"summary": "The calculated electron barriers were compared with 84 published values, for cleanly laid metals and a few silicides on 16 semiconductors, and their difference between two semiconductors under one contact was 0.42 eV off (root mean square), or 0.38 eV without two partly finished cases. Diamond, SiC, GaN and ZnO were then set aside, as their barriers had been 0.6 to 1.2 eV off in separate checks of changing the contact, and on the other eleven it was 0.30 eV off, against 0.58 eV for predicting none, with barriers that were 0.16 eV too low on average, and nearly 0.4 eV on ZnS, ZnTe and CdTe. The difference between two contacts on one III–V crystal was worse than predicting none, and so was that between two nitrides or other such compounds on Si or Ge. On Ge, counting a later comparison, six of the seven contacts that were calculated under 0.35 eV measure 0.49 to 0.60. The ordered alloys, InAs, GaSb, AlSb, AlP, BP, BAs, BeTe, CdSe, the polar faces of CdS, compound contacts on any of these but Si and Ge, hole barriers, interface energies and the effect of changing the face are unchecked.", "properties": {"electron barrier": {"bar": "missed, with an error in a change of 0.42 eV, against a bar of 0.40 and 1.50 for predicting no change, once two partly finished cases are counted", "least_change_taken_as_resolved": "0.45 eV"}}, "failed": {"a barrier's change between two contacts on one III–V crystal": "an error in a change of 0.22 eV, against a bar of 0.40 and 0.17 for predicting no change", "a barrier's change between two nitrides or other such compounds on Si or Ge": "an error in a change of 0.36 eV, against a bar of 0.40 and 0.26 for predicting no change"}}, "notes": ["every interface is clean and at 0 K; the search lets the outer 3 to 4 Å of each crystal mix, which for a reactive metal can take up most or all of the contact, as that may be only 11 Å thick", "the search is short and can miss the lowest arrangement, and the barriers have no image lowering or band bending", "the k-mesh is shifted to leave out the zone's centre, so states at a band's very edge aren't sampled; a negative barrier means that the Fermi level lies in the band, and its size is rough", "VASP supplied the band edges' small steps from the k-mesh to the true extrema, and the spin–orbit shift"], "caution": "Some of these results are doubtful; see the notes after them.", "electron_barrier_eV": 1.23, "hole_barrier_eV": 0.34, "hse06_band_gap_eV": 1.57, "interface_energy_J_per_m2": -3.37, "interface_energy_with_no_reservoir_J_per_m2": -1.26, "values_are": "means over the cells", "cells_without_a_result": 0, "barrier_standard_error_eV": 0.16, "barrier_standard_error_is": "from these cells' scatter", "chemical_potentials_against_the_elements_eV": {"Al": -0.27, "Sb": -0.27, "Pd": -1.44, "Co": -1.44, "O": -0.72}, "cells": [{"contact_face": "(0001)", "contact_strains_percent": [1.8, -4.2], "area_angstrom2": 114.6, "formula": "Al51Co51O103Pd34Sb42", "electron_barrier_eV": 0.92, "hole_barrier_eV": 0.65, "interface_energy_J_per_m2": -3.19, "rough_electron_barriers_at_the_semiconductors_upper_and_lower_faces_from_the_field_in_its_middle_eV": [1.03, 0.8], "k_mesh": [4, 2, 1], "largest_force_eV_per_angstrom": 0.134, "relaxation_settled": true, "thickest_mixed_layer_angstrom": 1.5, "contact_atoms": 188, "contact_atoms_over_3.6_angstrom_from_the_semiconductors": 102, "structure_from_the_learned_potential": {"lattice_angstrom": [[4.37, 8.74, 0.0], [-8.74, 8.74, 0.0], [-3.508, 4.464, 38.97]], "species": ["Co", "O", "O", "O", "O", "O", "O", "O", "O", "O", "O", "O", "O", "O", "O", "O", "O", "O", "Co", "Co", "Co", "Co", "Co", "Co", "Co", "Co", "Co", "Co", "Co", "Co", "Co", "Co", "Co", "Co", "O", "O", "O", "O", "O", "O", "O", "O", "O", "O", "O", "O", "O", "O", "O", "Al", "Al", "Al", "Al", "Al", "Al", "Al", "O", "Al", "O", "Sb", "Sb", "Sb", "Sb", "Sb", "Sb", "Al", "Al", "Al", "Al", "Al", "Al", "Sb", "Sb", "Sb", "Sb", "Sb", "Sb", "Al", "Al", "Al", "Al", "Al", "Al", "Sb", "Sb", "Sb", "Sb", "Sb", "Sb", "Al", "Al", "Al", "Al", "Al", "Al", "Sb", "Sb", "Sb", "Sb", "Sb", "Sb", "Al", "Al", "Al", "Al", "Al", "Al", "Sb", "Sb", "Sb", "Sb", "Sb", "Sb", "Al", "Al", "Al", "Al", "Al", "Al", "Sb", "Sb", "Sb", "Sb", "Sb", "Sb", "Al", "Al", "Al", "Al", "Al", "Al", "Sb", "Sb", "Sb", "Sb", "Sb", "Sb", "O", "Al", "Al", "Al", "Al", "Al", "Al", "O", "Al", "O", "O", "O", "O", "O", "O", "O", "O", "O", "O", "O", "O", "O", "O", "O", "O", "Co", "Co", "Co", "Co", "Co", "Co", "Co", "Co", "Co", "Co", "Co", "Co", "Co", "Co", "Co", "Co", "O", "O", "O", "O", "O", "O", "O", "O", "O", "O", "O", "O", "O", "O", "O", "O", "O", "Co", "Pd", "Pd", "Pd", "Pd", "Pd", "Pd", "Pd", "Pd", "Pd", "Pd", "Pd", "Pd", "Pd", "Pd", "Pd", "Pd", "Pd", "O", "O", "O", "O", "O", "O", "O", "O", "O", "O", "O", "O", "O", "O", "O", "O", "O", "Co", "Co", "Co", "Co", "Co", "Co", "Co", "Co", "Co", "Co", "Co", "Co", "Co", "Co", "Co", "Co", "Co", "O", "O", "O", "O", "O", "O", "O", "O", "O", "O", "O", "O", "O", "O", "O", "O", "O", "Pd", "Pd", "Pd", "Pd", "Pd", "Pd", "Pd", "Pd", "Pd", "Pd", "Pd", "Pd", "Pd", "Pd", "Pd", "Pd", "Pd"], "cartesian_positions_angstrom": [[2.443, 8.028, -15.464], [0.398, 4.186, -15.391], [-7.337, 10.315, -15.379], [-2.465, 4.617, -15.332], [-1.503, 2.014, -15.353], [-0.893, 13.831, -15.288], [2.211, 6.266, -15.3], [-2.762, 11.883, -15.274], [0.106, 11.312, -15.296], [-3.468, 7.176, -15.242], [-5.494, 12.414, -15.26], [-6.322, 7.714, -15.255], [-4.48, 9.802, -15.233], [-4.565, 16.975, -15.3], [-1.748, 9.196, -15.219], [-0.662, 6.718, -15.211], [0.866, 8.82, -15.246], [-3.713, 14.475, -15.185], [1.598, 3.136, -14.482], [-4.976, 6.64, -14.437], [-1.46, 10.836, -14.422], [-1.075, 3.571, -14.47], [-2.268, 6.112, -14.354], [-0.14, 1.194, -14.402], [-6.058, 9.312, -14.368], [0.676, 5.766, -14.364], [-3.952, 4.196, -14.337], [-2.425, 13.406, -14.289], [-5.283, 13.986, -14.283], [-4.262, 11.383, -14.255], [1.316, 10.334, -14.286], [-3.255, 8.739, -14.227], [-3.453, 16.038, -14.225], [-0.491, 8.24, -14.157], [1.86, 4.673, -13.353], [-4.872, 8.268, -13.289], [-2.596, 3.156, -13.323], [-1.177, 12.335, -13.265], [-5.922, 10.889, -13.277], [-2.932, 10.382, -13.246], [-4.011, 13.004, -13.222], [-7.618, 9.003, -13.258], [-2.062, 7.592, -13.154], [-0.693, 5.041, -13.23], [-0.301, 9.938, -13.178], [0.858, 7.242, -13.128], [-2.283, 15.048, -12.966], [2.741, 9.597, -12.922], [-4.914, 15.454, -12.864], [2.408, 7.849, -12.562], [-1.602, 10.89, -12.075], [-7.113, 10.276, -12.085], [0.622, 4.528, -12.076], [-3.685, 14.302, -12.039], [-1.546, 2.484, -12.036], [-5.485, 7.287, -11.923], [0.286, 2.736, -11.818], [-2.466, 6.81, -11.548], [-4.131, 6.45, -11.354], [-2.344, 12.938, -10.164], [-2.111, 4.344, -10.12], [-1.974, 8.949, -10.079], [-6.47, 8.834, -10.005], [2.08, 5.104, -9.861], [2.21, 7.986, -9.873], [-0.041, 13.195, -8.693], [-4.198, 8.841, -8.56], [-8.674, 8.606, -8.496], [-4.37, 13.057, -8.498], [0.029, 8.726, -8.427], [-0.09, 4.413, -8.403], [0.01, 2.128, -6.998], [-0.037, 6.573, -6.859], [0.023, 11.011, -7.016], [-4.358, 6.594, -7.04], [-4.395, 10.925, -6.922], [-4.334, 15.223, -6.913], [-6.555, 6.555, -5.408], [-6.555, 10.925, -5.408], [2.185, 6.555, -5.408], [-2.185, 2.185, -5.408], [-2.185, 6.555, -5.408], [-2.185, 10.925, -5.408], [-6.555, 8.74, -3.863], [2.185, 4.37, -3.863], [2.185, 8.74, -3.863], [-2.185, 4.37, -3.863], [-2.185, 8.74, -3.863], [-2.185, 13.11, -3.863], [-4.37, 4.37, -2.318], [-4.37, 8.74, -2.318], [-4.37, 13.11, -2.318], [0.0, 0.0, -2.318], [0.0, 4.37, -2.318], [0.0, 8.74, -2.318], [-4.37, 6.555, -0.772], [-4.37, 10.925, -0.772], [-4.37, 15.295, -0.772], [0.0, 2.185, -0.772], [0.0, 6.555, -0.772], [0.0, 10.925, -0.772], [-2.185, 2.185, 0.772], [-2.185, 6.555, 0.772], [-2.185, 10.925, 0.772], [-6.555, 6.555, 0.772], [-6.555, 10.925, 0.772], [2.185, 6.555, 0.772], [-2.185, 4.37, 2.318], [-2.185, 8.74, 2.318], [-2.185, 13.11, 2.318], [-6.555, 8.74, 2.318], [2.185, 4.37, 2.318], [2.185, 8.74, 2.318], [0.0, 0.0, 3.863], [0.0, 4.37, 3.863], [0.0, 8.74, 3.863], [-4.37, 4.37, 3.863], [-4.37, 8.74, 3.863], [-4.37, 13.11, 3.863], [0.0, 2.185, 5.408], [0.0, 6.555, 5.408], [0.0, 10.925, 5.408], [-4.37, 6.555, 5.408], [-4.37, 10.925, 5.408], [-4.37, 15.295, 5.408], [-6.637, 6.636, 7.025], [-6.562, 10.847, 6.975], [2.181, 6.723, 6.949], [-2.13, 2.08, 6.99], [-2.127, 6.637, 6.961], [-2.223, 10.646, 6.959], [-1.228, 4.394, 8.217], [1.745, 4.445, 8.282], [-2.443, 12.929, 8.361], [-2.282, 8.592, 8.672], [-6.673, 8.741, 8.653], [2.193, 8.795, 8.636], [-4.151, 12.424, 9.525], [-0.046, 9.255, 10.31], [-4.649, 8.039, 10.425], [-0.125, 0.665, 10.482], [-5.326, 13.6, 10.469], [-1.042, 12.258, 10.472], [-0.93, 4.839, 10.708], [0.042, 10.99, 10.146], [-4.083, 11.263, 10.966], [-4.408, 9.565, 11.402], [-2.416, 11.582, 11.517], [-5.518, 12.153, 11.597], [-3.512, 7.056, 11.565], [-6.082, 7.497, 11.587], [0.329, 3.92, 11.64], [-7.419, 10.026, 11.648], [-0.59, 6.361, 11.622], [-3.807, 14.116, 11.627], [1.113, 8.566, 11.669], [-4.674, 16.772, 11.672], [-1.382, 9.063, 11.685], [2.346, 5.853, 11.667], [-1.247, 1.732, 11.704], [-2.338, 4.349, 11.708], [-0.798, 13.541, 11.69], [-7.082, 11.62, 12.672], [-6.002, 9.087, 12.642], [-3.068, 8.586, 12.638], [-3.392, 15.712, 12.633], [-1.18, 10.604, 12.784], [2.514, 7.492, 12.667], [1.47, 10.085, 12.781], [-2.394, 13.122, 12.725], [-4.94, 6.471, 12.689], [0.724, 5.429, 12.731], [-2.158, 5.968, 12.718], [-0.294, 7.982, 12.759], [-1.095, 3.342, 12.783], [0.468, 12.546, 12.816], [-5.202, 13.635, 12.849], [-0.061, 0.786, 12.862], [-4.656, 8.112, 13.584], [-5.926, 10.62, 13.683], [-2.136, 14.708, 13.633], [-0.008, 9.554, 13.729], [-1.083, 12.168, 13.731], [-4.925, 15.267, 13.664], [-1.888, 7.53, 13.656], [-7.452, 8.493, 13.668], [-2.71, 10.048, 13.693], [1.011, 6.978, 13.682], [-0.86, 4.974, 13.692], [-3.671, 5.486, 13.671], [1.962, 4.411, 13.719], [2.746, 9.014, 13.718], [-2.613, 2.865, 13.756], [0.191, 2.388, 13.739], [-3.896, 12.654, 13.763], [-4.211, 10.907, 14.055], [-2.72, 10.034, 15.754], [-3.898, 12.734, 15.793], [-4.942, 15.25, 15.709], [1.977, 4.44, 15.742], [0.993, 6.988, 15.713], [-0.008, 9.559, 15.748], [-1.076, 12.166, 15.743], [-2.102, 14.731, 15.678], [-7.502, 8.509, 15.702], [2.763, 9.041, 15.733], [-2.622, 2.888, 15.756], [-3.665, 5.485, 15.686], [-4.674, 8.102, 15.643], [-5.899, 10.621, 15.758], [0.16, 2.389, 15.753], [-0.841, 4.966, 15.714], [-1.854, 7.504, 15.689], [-2.872, 10.095, 17.731], [-3.923, 12.658, 17.767], [-4.948, 15.23, 17.719], [1.999, 4.436, 17.743], [0.982, 7.006, 17.722], [-0.039, 9.571, 17.739], [-1.086, 12.139, 17.73], [-2.118, 14.716, 17.69], [-7.525, 8.554, 17.705], [2.769, 9.066, 17.733], [-2.625, 2.887, 17.742], [-3.659, 5.457, 17.684], [-4.689, 8.052, 17.66], [-5.73, 10.621, 17.74], [0.183, 2.383, 17.745], [-0.82, 4.949, 17.713], [-1.84, 7.517, 17.69], [-4.433, 9.608, 18.673], [-5.465, 12.178, 18.728], [2.254, 6.009, 18.708], [0.451, 3.956, 18.711], [-0.566, 6.524, 18.682], [-1.595, 9.088, 18.69], [-2.631, 11.66, 18.712], [-3.66, 14.238, 18.697], [4.052, 8.064, 18.691], [1.232, 8.575, 18.711], [0.201, 11.146, 18.706], [-0.832, 13.724, 18.672], [-6.23, 7.554, 18.655], [-7.265, 10.122, 18.703], [-1.349, 1.894, 18.718], [-2.372, 4.471, 18.677], [-3.404, 7.04, 18.638], [-5.969, 9.115, 19.641], [-7.013, 11.69, 19.692], [0.708, 5.53, 19.685], [-1.089, 3.477, 19.68], [-2.122, 6.057, 19.62], [-3.153, 8.601, 19.617], [-4.176, 11.164, 19.694], [-5.205, 13.759, 19.693], [2.518, 7.579, 19.679], [-0.316, 8.088, 19.675], [-1.343, 10.659, 19.661], [-2.374, 13.245, 19.661], [-3.394, 15.818, 19.654], [-0.063, 0.891, 19.671], [1.482, 10.147, 19.699], [0.457, 12.734, 19.643], [-4.94, 6.561, 19.616], [-1.329, 10.634, 21.641], [-2.539, 13.279, 21.645], [-3.405, 15.804, 21.65], [-5.247, 13.72, 21.7], [2.494, 7.589, 21.673], [1.502, 10.158, 21.709], [0.595, 12.715, 21.618], [-4.966, 6.503, 21.606], [-5.971, 9.099, 21.632], [-0.052, 0.861, 21.657], [-1.07, 3.458, 21.677], [-2.102, 6.06, 21.597], [-3.147, 8.608, 21.594], [-4.18, 11.163, 21.704], [-7.002, 11.665, 21.686], [0.726, 5.523, 21.694], [-0.288, 8.103, 21.677]]}, "structure_relaxed_in_r2scan": {"lattice_angstrom": [[4.37, 8.74, 0.0], [-8.74, 8.74, 0.0], [-3.503, 4.47, 38.966]], "species": ["Co", "O", "O", "O", "O", "O", "O", "O", "O", "O", "O", "O", "O", "O", "O", "O", "O", "O", "Co", "Co", "Co", "Co", "Co", "Co", "Co", "Co", "Co", "Co", "Co", "Co", "Co", "Co", "Co", "Co", "O", "O", "O", "O", "O", "O", "O", "O", "O", "O", "O", "O", "O", "O", "O", "Al", "Al", "Al", "Al", "Al", "Al", "Al", "O", "Al", "O", "Sb", "Sb", "Sb", "Sb", "Sb", "Sb", "Al", "Al", "Al", "Al", "Al", "Al", "Sb", "Sb", "Sb", "Sb", "Sb", "Sb", "Al", "Al", "Al", "Al", "Al", "Al", "Sb", "Sb", "Sb", "Sb", "Sb", "Sb", "Al", "Al", "Al", "Al", "Al", "Al", "Sb", "Sb", "Sb", "Sb", "Sb", "Sb", "Al", "Al", "Al", "Al", "Al", "Al", "Sb", "Sb", "Sb", "Sb", "Sb", "Sb", "Al", "Al", "Al", "Al", "Al", "Al", "Sb", "Sb", "Sb", "Sb", "Sb", "Sb", "Al", "Al", "Al", "Al", "Al", "Al", "Sb", "Sb", "Sb", "Sb", "Sb", "Sb", "O", "Al", "Al", "Al", "Al", "Al", "Al", "O", "Al", "O", "O", "O", "O", "O", "O", "O", "O", "O", "O", "O", "O", "O", "O", "O", "O", "Co", "Co", "Co", "Co", "Co", "Co", "Co", "Co", "Co", "Co", "Co", "Co", "Co", "Co", "Co", "Co", "O", "O", "O", "O", "O", "O", "O", "O", "O", "O", "O", "O", "O", "O", "O", "O", "O", "Co", "Pd", "Pd", "Pd", "Pd", "Pd", "Pd", "Pd", "Pd", "Pd", "Pd", "Pd", "Pd", "Pd", "Pd", "Pd", "Pd", "Pd", "O", "O", "O", "O", "O", "O", "O", "O", "O", "O", "O", "O", "O", "O", "O", "O", "O", "Co", "Co", "Co", "Co", "Co", "Co", "Co", "Co", "Co", "Co", "Co", "Co", "Co", "Co", "Co", "Co", "Co", "O", "O", "O", "O", "O", "O", "O", "O", "O", "O", "O", "O", "O", "O", "O", "O", "O", "Pd", "Pd", "Pd", "Pd", "Pd", "Pd", "Pd", "Pd", "Pd", "Pd", "Pd", "Pd", "Pd", "Pd", "Pd", "Pd", "Pd"], "cartesian_positions_angstrom": [[2.47, 8.047, -15.221], [0.376, 4.15, -15.376], [-7.355, 10.302, -15.355], [-2.493, 4.602, -15.316], [-1.501, 1.986, -15.326], [-0.889, 13.815, -15.265], [2.194, 6.27, -15.279], [-2.77, 11.858, -15.265], [0.098, 11.284, -15.283], [-3.492, 7.144, -15.227], [-5.505, 12.402, -15.252], [-6.318, 7.699, -15.253], [-4.491, 9.781, -15.218], [-4.544, 16.942, -15.313], [-1.766, 9.166, -15.208], [-0.69, 6.696, -15.209], [0.851, 8.78, -15.232], [-3.701, 14.45, -15.181], [1.576, 3.115, -14.448], [-4.977, 6.604, -14.372], [-1.469, 10.806, -14.401], [-1.095, 3.55, -14.443], [-2.298, 6.084, -14.322], [-0.147, 1.17, -14.366], [-6.069, 9.289, -14.345], [0.645, 5.742, -14.353], [-3.968, 4.168, -14.305], [-2.424, 13.376, -14.272], [-5.288, 13.969, -14.271], [-4.276, 11.363, -14.241], [1.305, 10.307, -14.26], [-3.271, 8.71, -14.211], [-3.434, 16.016, -14.226], [-0.517, 8.208, -14.148], [1.843, 4.66, -13.341], [-4.884, 8.233, -13.26], [-2.622, 3.136, -13.301], [-1.182, 12.292, -13.246], [-5.937, 10.875, -13.256], [-2.944, 10.357, -13.226], [-4.01, 12.979, -13.208], [-7.629, 8.987, -13.232], [-2.087, 7.554, -13.134], [-0.73, 5.023, -13.212], [-0.326, 9.908, -13.155], [0.786, 7.18, -13.082], [-2.248, 15.015, -12.947], [2.762, 9.614, -12.868], [-4.896, 15.41, -12.843], [2.411, 7.833, -12.731], [-1.621, 10.858, -12.042], [-7.146, 10.29, -12.078], [0.614, 4.542, -12.062], [-3.676, 14.285, -12.039], [-1.522, 2.495, -12.039], [-5.482, 7.26, -11.875], [0.289, 2.761, -11.752], [-2.466, 6.783, -11.527], [-4.128, 6.455, -11.274], [-2.352, 12.916, -10.159], [-2.115, 4.315, -10.108], [-1.948, 8.93, -10.076], [-6.47, 8.855, -9.999], [2.075, 5.119, -9.853], [2.211, 7.989, -9.95], [-0.044, 13.215, -8.693], [-4.19, 8.858, -8.565], [-8.695, 8.612, -8.518], [-4.377, 13.069, -8.484], [0.076, 8.729, -8.432], [-0.09, 4.409, -8.38], [0.008, 2.12, -6.991], [-0.036, 6.583, -6.862], [0.023, 11.015, -7.016], [-4.355, 6.61, -7.043], [-4.392, 10.932, -6.92], [-4.338, 15.241, -6.919], [-6.555, 6.555, -5.408], [-6.555, 10.925, -5.408], [2.185, 6.555, -5.408], [-2.185, 2.185, -5.408], [-2.185, 6.555, -5.408], [-2.185, 10.925, -5.408], [-6.555, 8.74, -3.863], [2.185, 4.37, -3.863], [2.185, 8.74, -3.863], [-2.185, 4.37, -3.863], [-2.185, 8.74, -3.863], [-2.185, 13.11, -3.863], [-4.37, 4.37, -2.318], [-4.37, 8.74, -2.318], [-4.37, 13.11, -2.318], [0.0, 0.0, -2.318], [0.0, 4.37, -2.318], [0.0, 8.74, -2.318], [-4.37, 6.555, -0.772], [-4.37, 10.925, -0.772], [-4.37, 15.295, -0.772], [0.0, 2.185, -0.772], [0.0, 6.555, -0.772], [0.0, 10.925, -0.772], [-2.185, 2.185, 0.772], [-2.185, 6.555, 0.772], [-2.185, 10.925, 0.772], [-6.555, 6.555, 0.772], [-6.555, 10.925, 0.772], [2.185, 6.555, 0.772], [-2.185, 4.37, 2.318], [-2.185, 8.74, 2.318], [-2.185, 13.11, 2.318], [-6.555, 8.74, 2.318], [2.185, 4.37, 2.318], [2.185, 8.74, 2.318], [0.0, 0.0, 3.863], [0.0, 4.37, 3.863], [0.0, 8.74, 3.863], [-4.37, 4.37, 3.863], [-4.37, 8.74, 3.863], [-4.37, 13.11, 3.863], [0.0, 2.185, 5.408], [0.0, 6.555, 5.408], [0.0, 10.925, 5.408], [-4.37, 6.555, 5.408], [-4.37, 10.925, 5.408], [-4.37, 15.295, 5.408], [-6.648, 6.666, 7.017], [-6.552, 10.834, 6.964], [2.184, 6.733, 6.93], [-2.133, 2.058, 6.987], [-2.13, 6.644, 6.947], [-2.23, 10.658, 6.973], [-1.242, 4.394, 8.21], [1.735, 4.446, 8.25], [-2.398, 12.956, 8.38], [-2.289, 8.584, 8.692], [-6.672, 8.759, 8.674], [2.185, 8.78, 8.658], [-4.129, 12.439, 9.526], [-0.041, 9.249, 10.28], [-4.623, 8.07, 10.401], [-0.104, 0.651, 10.439], [-5.339, 13.583, 10.441], [-0.988, 12.228, 10.491], [-0.924, 4.856, 10.693], [0.008, 10.961, 9.967], [-4.058, 11.273, 10.959], [-4.396, 9.582, 11.397], [-2.393, 11.593, 11.505], [-5.499, 12.155, 11.587], [-3.5, 7.067, 11.543], [-6.057, 7.501, 11.563], [0.327, 3.933, 11.619], [-7.416, 10.037, 11.629], [-0.577, 6.375, 11.604], [-3.8, 14.122, 11.619], [1.118, 8.579, 11.649], [-4.663, 16.779, 11.652], [-1.369, 9.079, 11.671], [2.36, 5.852, 11.638], [-1.238, 1.736, 11.676], [-2.33, 4.367, 11.69], [-0.768, 13.556, 11.665], [-7.075, 11.627, 12.657], [-5.994, 9.095, 12.625], [-3.055, 8.597, 12.63], [-3.38, 15.721, 12.62], [-1.166, 10.62, 12.762], [2.523, 7.499, 12.652], [1.468, 10.101, 12.755], [-2.37, 13.139, 12.707], [-4.92, 6.486, 12.673], [0.729, 5.439, 12.713], [-2.146, 5.983, 12.706], [-0.282, 8.002, 12.746], [-1.094, 3.351, 12.76], [0.479, 12.562, 12.78], [-5.19, 13.645, 12.827], [-0.06, 0.795, 12.832], [-4.648, 8.123, 13.575], [-5.911, 10.63, 13.665], [-2.118, 14.722, 13.621], [0.005, 9.576, 13.715], [-1.056, 12.175, 13.715], [-4.918, 15.272, 13.654], [-1.872, 7.538, 13.648], [-7.448, 8.499, 13.652], [-2.702, 10.056, 13.686], [1.021, 6.985, 13.667], [-0.852, 4.978, 13.68], [-3.652, 5.51, 13.667], [1.964, 4.418, 13.7], [2.755, 9.012, 13.704], [-2.615, 2.872, 13.733], [0.191, 2.398, 13.716], [-3.874, 12.686, 13.75], [-4.196, 10.955, 14.158], [-2.653, 10.001, 15.724], [-3.881, 12.797, 15.772], [-4.953, 15.26, 15.699], [1.97, 4.446, 15.726], [0.992, 6.99, 15.702], [0.021, 9.562, 15.733], [-1.054, 12.178, 15.725], [-2.081, 14.75, 15.671], [-7.517, 8.502, 15.69], [2.768, 9.04, 15.72], [-2.622, 2.898, 15.735], [-3.65, 5.494, 15.68], [-4.661, 8.096, 15.632], [-5.965, 10.602, 15.72], [0.139, 2.394, 15.733], [-0.833, 4.962, 15.702], [-1.836, 7.492, 15.682], [-2.866, 10.1, 17.719], [-3.92, 12.666, 17.755], [-4.949, 15.231, 17.714], [1.998, 4.437, 17.732], [0.982, 7.004, 17.714], [-0.034, 9.573, 17.729], [-1.08, 12.144, 17.721], [-2.114, 14.721, 17.687], [-7.525, 8.55, 17.699], [2.772, 9.064, 17.724], [-2.622, 2.89, 17.728], [-3.652, 5.462, 17.681], [-4.683, 8.051, 17.66], [-5.727, 10.621, 17.724], [0.184, 2.382, 17.73], [-0.817, 4.949, 17.707], [-1.835, 7.518, 17.687], [-4.428, 9.61, 18.67], [-5.462, 12.177, 18.72], [2.256, 6.006, 18.705], [0.453, 3.953, 18.705], [-0.564, 6.522, 18.683], [-1.591, 9.09, 18.686], [-2.625, 11.663, 18.707], [-3.657, 14.239, 18.699], [4.054, 8.062, 18.691], [1.234, 8.574, 18.705], [0.205, 11.148, 18.7], [-0.827, 13.725, 18.672], [-6.225, 7.554, 18.658], [-7.262, 10.12, 18.696], [-1.346, 1.893, 18.71], [-2.369, 4.47, 18.676], [-3.398, 7.041, 18.644], [-5.968, 9.116, 19.646], [-7.012, 11.684, 19.69], [0.709, 5.524, 19.687], [-1.088, 3.471, 19.678], [-2.117, 6.05, 19.632], [-3.145, 8.602, 19.625], [-4.174, 11.165, 19.69], [-5.204, 13.754, 19.697], [2.517, 7.575, 19.681], [-0.313, 8.087, 19.674], [-1.339, 10.659, 19.668], [-2.369, 13.244, 19.669], [-3.394, 15.815, 19.659], [-0.062, 0.888, 19.677], [1.485, 10.144, 19.696], [0.457, 12.732, 19.643], [-4.937, 6.559, 19.625], [-1.33, 10.653, 21.667], [-2.534, 13.263, 21.671], [-3.41, 15.79, 21.665], [-5.253, 13.707, 21.708], [2.49, 7.577, 21.685], [1.507, 10.147, 21.716], [0.602, 12.704, 21.63], [-4.966, 6.497, 21.622], [-5.975, 9.085, 21.644], [-0.052, 0.852, 21.674], [-1.065, 3.452, 21.684], [-2.102, 6.053, 21.618], [-3.146, 8.6, 21.608], [-4.188, 11.154, 21.706], [-7.006, 11.648, 21.697], [0.719, 5.516, 21.704], [-0.295, 8.105, 21.686]]}}, {"contact_face": "(0001)", "contact_strains_percent": [6.6, -2.9], "area_angstrom2": 114.6, "formula": "Al55Co47O98Pd32Sb48", "electron_barrier_eV": 1.47, "hole_barrier_eV": 0.1, "interface_energy_J_per_m2": -3.25, "rough_electron_barriers_at_the_semiconductors_upper_and_lower_faces_from_the_field_in_its_middle_eV": [1.36, 1.58], "k_mesh": [4, 2, 1], "largest_force_eV_per_angstrom": 0.152, "relaxation_settled": true, "thickest_mixed_layer_angstrom": 3.6, "contact_atoms": 177, "contact_atoms_over_3.6_angstrom_from_the_semiconductors": 96, "structure_from_the_learned_potential": {"lattice_angstrom": [[4.37, 8.74, 0.0], [-8.74, 8.74, 0.0], [4.031, -3.764, 42.111]], "species": ["O", "O", "O", "O", "O", "O", "O", "O", "O", "O", "O", "O", "O", "O", "O", "O", "Co", "Al", "Co", "Co", "Co", "Co", "Co", "Co", "Co", "Co", "Co", "Co", "Co", "Co", "Co", "Co", "O", "O", "O", "O", "O", "O", "O", "O", "O", "O", "O", "O", "O", "O", "O", "O", "Al", "Al", "Al", "Al", "Al", "O", "Sb", "Sb", "Sb", "Sb", "Sb", "Sb", "Al", "Al", "Al", "Al", "Al", "Al", "Sb", "Sb", "Sb", "Sb", "Sb", "Sb", "Al", "Al", "Al", "Al", "Al", "Al", "Sb", "Sb", "Sb", "Sb", "Sb", "Sb", "Al", "Al", "Al", "Al", "Al", "Al", "Sb", "Sb", "Sb", "Sb", "Sb", "Sb", "Al", "Al", "Al", "Al", "Al", "Al", "Sb", "Sb", "Sb", "Sb", "Sb", "Sb", "Al", "Al", "Al", "Al", "Al", "Al", "Sb", "Sb", "Sb", "Sb", "Sb", "Sb", "Al", "Al", "Al", "Al", "Al", "Al", "Sb", "Sb", "Sb", "Sb", "Sb", "Sb", "Al", "Al", "Al", "Al", "Al", "Al", "Sb", "Sb", "Sb", "Sb", "Sb", "Sb", "O", "Al", "Al", "Al", "Al", "Al", "Al", "O", "Al", "O", "O", "O", "O", "O", "O", "O", "O", "O", "O", "O", "O", "O", "O", "O", "Co", "Co", "Co", "Co", "Co", "Co", "Co", "Co", "Co", "Co", "Co", "Co", "Co", "Co", "Co", "Co", "O", "O", "O", "O", "O", "O", "O", "O", "O", "O", "O", "O", "O", "O", "O", "O", "Pd", "Pd", "Pd", "Pd", "Pd", "Pd", "Pd", "Pd", "Pd", "Pd", "Pd", "Pd", "Pd", "Pd", "Pd", "Pd", "O", "O", "O", "O", "O", "O", "O", "O", "O", "O", "O", "O", "O", "O", "O", "O", "Co", "Co", "Co", "Co", "Co", "Co", "Co", "Co", "Co", "Co", "Co", "Co", "Co", "Co", "Co", "Co", "O", "O", "O", "O", "O", "O", "O", "O", "O", "O", "O", "O", "O", "O", "O", "O", "Pd", "Pd", "Pd", "Pd", "Pd", "Pd", "Pd", "Pd", "Pd", "Pd", "Pd", "Pd", "Pd", "Pd", "Pd", "Pd"], "cartesian_positions_angstrom": [[-7.328, 7.989, -15.535], [-7.595, 10.752, -15.529], [0.96, 4.755, -15.509], [-2.663, 14.018, -15.504], [-2.089, 8.524, -15.508], [-4.708, 9.682, -15.501], [-2.362, 11.287, -15.492], [0.371, 10.182, -15.472], [0.632, 7.483, -15.482], [-1.522, 3.065, -15.468], [-4.564, 6.935, -15.47], [-5.348, 15.127, -15.464], [-1.845, 5.825, -15.471], [0.14, 12.945, -15.454], [-5.073, 12.339, -15.448], [3.128, 9.101, -15.424], [-6.464, 9.472, -14.854], [-1.026, 7.244, -14.585], [-1.567, 12.722, -14.593], [1.693, 6.22, -14.584], [-6.268, 6.75, -14.593], [-1.315, 10.034, -14.58], [-6.798, 12.168, -14.582], [-0.834, 4.534, -14.565], [-3.77, 8.384, -14.568], [-4.343, 13.82, -14.549], [1.386, 8.927, -14.537], [-0.505, 1.837, -14.511], [1.118, 11.662, -14.506], [-4.595, 16.551, -14.502], [-4.019, 11.094, -14.498], [-3.493, 5.649, -14.493], [-0.576, 11.473, -13.64], [-2.476, 4.371, -13.612], [-5.614, 8.262, -13.593], [-6.159, 13.631, -13.545], [0.012, 5.977, -13.539], [-5.35, 5.461, -13.514], [-5.911, 10.789, -13.523], [-3.23, 12.624, -13.504], [2.199, 10.346, -13.496], [-2.682, 7.185, -13.504], [-2.949, 9.788, -13.503], [0.312, 3.38, -13.5], [-0.495, 8.683, -13.478], [-3.496, 15.215, -13.478], [2.483, 7.72, -13.448], [-8.414, 9.271, -13.061], [1.009, 4.81, -12.593], [-2.51, 13.974, -12.553], [-6.609, 9.39, -12.529], [-2.056, 8.576, -12.497], [2.954, 9.126, -12.418], [1.322, 5.024, -10.959], [-2.135, 3.87, -10.195], [-2.126, 7.951, -9.995], [-6.524, 8.376, -9.982], [-2.195, 14.065, -9.958], [2.252, 9.627, -9.924], [-6.673, 12.328, -9.779], [-0.048, 8.794, -8.61], [-4.249, 4.429, -8.598], [-4.436, 13.242, -8.59], [-4.222, 8.707, -8.566], [-0.138, 4.257, -8.413], [0.011, 0.097, -8.472], [0.019, 2.152, -6.809], [0.043, 6.57, -7.002], [-0.06, 10.97, -6.996], [-4.351, 6.559, -6.932], [-4.341, 10.964, -7.046], [-4.419, 15.358, -6.95], [-6.555, 6.555, -5.408], [-6.555, 10.925, -5.408], [2.185, 6.555, -5.408], [-2.185, 2.185, -5.408], [-2.185, 6.555, -5.408], [-2.185, 10.925, -5.408], [-6.555, 8.74, -3.863], [2.185, 4.37, -3.863], [2.185, 8.74, -3.863], [-2.185, 4.37, -3.863], [-2.185, 8.74, -3.863], [-2.185, 13.11, -3.863], [-4.37, 4.37, -2.318], [-4.37, 8.74, -2.318], [-4.37, 13.11, -2.318], [0.0, 0.0, -2.318], [0.0, 4.37, -2.318], [0.0, 8.74, -2.318], [-4.37, 6.555, -0.772], [-4.37, 10.925, -0.772], [-4.37, 15.295, -0.772], [0.0, 2.185, -0.772], [0.0, 6.555, -0.772], [0.0, 10.925, -0.772], [-2.185, 2.185, 0.772], [-2.185, 6.555, 0.772], [-2.185, 10.925, 0.772], [-6.555, 6.555, 0.772], [-6.555, 10.925, 0.772], [2.185, 6.555, 0.772], [-2.185, 4.37, 2.318], [-2.185, 8.74, 2.318], [-2.185, 13.11, 2.318], [-6.555, 8.74, 2.318], [2.185, 4.37, 2.318], [2.185, 8.74, 2.318], [0.0, 0.0, 3.863], [0.0, 4.37, 3.863], [0.0, 8.74, 3.863], [-4.37, 4.37, 3.863], [-4.37, 8.74, 3.863], [-4.37, 13.11, 3.863], [0.0, 2.185, 5.408], [0.0, 6.555, 5.408], [0.0, 10.925, 5.408], [-4.37, 6.555, 5.408], [-4.37, 10.925, 5.408], [-4.37, 15.295, 5.408], [-6.558, 6.559, 6.968], [-6.558, 10.894, 6.978], [2.19, 6.561, 6.946], [-2.176, 2.194, 6.97], [-2.196, 6.538, 6.943], [-2.186, 10.938, 6.949], [-6.522, 13.116, 8.461], [-2.25, 8.736, 8.465], [2.2, 8.735, 8.493], [-2.109, 4.386, 8.524], [-2.248, 13.102, 8.528], [-6.589, 8.713, 8.552], [-4.363, 4.488, 9.961], [-0.035, 8.562, 9.952], [0.111, 4.5, 10.094], [-4.392, 8.808, 10.099], [-4.413, 17.322, 10.145], [-4.437, 13.203, 10.153], [-0.461, 10.898, 11.18], [0.008, 2.188, 11.43], [-4.089, 6.604, 11.554], [-4.709, 10.974, 11.663], [0.31, 6.6, 11.73], [-4.142, 15.252, 11.751], [1.114, 10.53, 12.574], [-1.886, 6.066, 13.16], [-1.84, 2.671, 13.204], [-7.044, 10.81, 13.451], [2.671, 6.32, 13.647], [-3.202, 11.185, 13.77], [-0.174, 10.142, 13.764], [-1.995, 4.369, 13.564], [-5.376, 6.76, 13.789], [-1.935, 10.0, 14.448], [-7.253, 9.467, 14.703], [1.122, 6.091, 14.727], [-1.914, 7.003, 14.724], [1.256, 3.302, 14.755], [-2.51, 12.534, 14.78], [-2.543, 15.382, 14.764], [3.246, 7.689, 14.753], [-1.404, 1.851, 14.762], [-4.676, 8.146, 14.784], [-5.205, 13.796, 14.783], [-4.468, 5.539, 14.805], [0.521, 8.855, 14.791], [-4.738, 10.976, 14.834], [0.212, 11.497, 14.88], [-0.295, 0.484, 15.717], [-3.348, 4.248, 15.805], [-4.39, 15.22, 15.795], [-1.118, 8.557, 15.788], [-3.574, 6.924, 15.814], [1.951, 4.803, 15.824], [1.64, 7.567, 15.811], [-6.309, 8.105, 15.83], [-0.545, 3.234, 15.836], [-0.81, 5.804, 15.833], [-4.138, 12.467, 15.865], [-1.699, 14.058, 15.865], [1.355, 10.291, 15.867], [-1.407, 11.338, 15.88], [-3.876, 9.633, 15.886], [-6.532, 10.817, 15.894], [-2.508, 5.646, 16.688], [-3.653, 16.7, 16.686], [-2.248, 3.05, 16.714], [0.482, 1.886, 16.706], [-0.075, 7.335, 16.71], [-2.795, 8.368, 16.722], [2.421, 9.036, 16.722], [0.253, 4.618, 16.743], [-3.118, 11.126, 16.757], [2.674, 6.297, 16.741], [-3.389, 13.939, 16.756], [-5.304, 6.787, 16.77], [-0.388, 10.024, 16.767], [-5.55, 9.52, 16.789], [-5.795, 12.278, 16.799], [-0.684, 12.788, 16.799], [0.21, 4.612, 18.753], [2.395, 9.008, 18.738], [-0.087, 7.34, 18.729], [-2.271, 2.996, 18.738], [-0.385, 10.049, 18.767], [-2.813, 8.404, 18.745], [-2.537, 5.683, 18.726], [-0.665, 12.791, 18.781], [-3.112, 11.151, 18.773], [-5.3, 6.789, 18.77], [-3.383, 13.915, 18.765], [-5.816, 12.268, 18.787], [-5.547, 9.523, 18.782], [-3.654, 16.654, 18.727], [2.654, 6.272, 18.752], [0.456, 1.88, 18.734], [0.174, 4.609, 20.744], [2.356, 8.982, 20.737], [-0.1, 7.342, 20.73], [-2.291, 2.967, 20.734], [-0.38, 10.07, 20.753], [-2.836, 8.436, 20.741], [-2.564, 5.703, 20.725], [-0.658, 12.802, 20.763], [-3.109, 11.168, 20.761], [-5.299, 6.796, 20.755], [-3.38, 13.899, 20.76], [-5.839, 12.26, 20.768], [-5.568, 9.53, 20.763], [-3.652, 16.628, 20.737], [2.632, 6.252, 20.743], [0.443, 1.88, 20.738], [1.203, 3.336, 21.689], [3.394, 7.71, 21.683], [0.935, 6.069, 21.677], [-1.252, 1.697, 21.681], [0.663, 8.796, 21.681], [-1.795, 7.16, 21.673], [-1.525, 4.428, 21.673], [0.388, 11.527, 21.685], [-2.07, 9.889, 21.691], [-4.256, 5.522, 21.683], [-2.345, 12.624, 21.703], [-4.804, 10.986, 21.7], [-4.529, 8.254, 21.688], [-2.619, 15.357, 21.695], [-5.075, 13.72, 21.694], [-7.264, 9.346, 21.688], [-6.502, 10.802, 22.633], [-4.311, 15.182, 22.631], [1.969, 4.797, 22.62], [-0.214, 0.426, 22.63], [1.704, 7.526, 22.619], [-0.76, 5.885, 22.612], [-0.494, 3.156, 22.623], [1.43, 10.253, 22.618], [-1.03, 8.613, 22.629], [-3.213, 4.248, 22.605], [-1.305, 11.344, 22.637], [-3.76, 9.71, 22.626], [-3.483, 6.979, 22.606], [-1.579, 14.085, 22.646], [-4.041, 12.446, 22.632], [-6.223, 8.077, 22.634], [-0.723, 5.898, 24.606], [1.396, 10.251, 24.609], [-1.033, 8.601, 24.635], [-3.264, 4.229, 24.585], [-1.314, 11.35, 24.631], [-3.746, 9.723, 24.612], [-3.533, 6.989, 24.588], [-1.585, 14.079, 24.646], [-4.053, 12.452, 24.615], [-6.224, 8.062, 24.633], [-4.322, 15.172, 24.631], [1.948, 4.785, 24.602], [-6.537, 10.791, 24.621], [-0.2, 0.43, 24.637], [1.681, 7.524, 24.615], [-0.517, 3.159, 24.629]]}, "structure_relaxed_in_r2scan": {"lattice_angstrom": [[4.37, 8.74, 0.0], [-8.74, 8.74, 0.0], [4.02, -3.782, 42.12]], "species": ["O", "O", "O", "O", "O", "O", "O", "O", "O", "O", "O", "O", "O", "O", "O", "O", "Co", "Al", "Co", "Co", "Co", "Co", "Co", "Co", "Co", "Co", "Co", "Co", "Co", "Co", "Co", "Co", "O", "O", "O", "O", "O", "O", "O", "O", "O", "O", "O", "O", "O", "O", "O", "O", "Al", "Al", "Al", "Al", "Al", "O", "Sb", "Sb", "Sb", "Sb", "Sb", "Sb", "Al", "Al", "Al", "Al", "Al", "Al", "Sb", "Sb", "Sb", "Sb", "Sb", "Sb", "Al", "Al", "Al", "Al", "Al", "Al", "Sb", "Sb", "Sb", "Sb", "Sb", "Sb", "Al", "Al", "Al", "Al", "Al", "Al", "Sb", "Sb", "Sb", "Sb", "Sb", "Sb", "Al", "Al", "Al", "Al", "Al", "Al", "Sb", "Sb", "Sb", "Sb", "Sb", "Sb", "Al", "Al", "Al", "Al", "Al", "Al", "Sb", "Sb", "Sb", "Sb", "Sb", "Sb", "Al", "Al", "Al", "Al", "Al", "Al", "Sb", "Sb", "Sb", "Sb", "Sb", "Sb", "Al", "Al", "Al", "Al", "Al", "Al", "Sb", "Sb", "Sb", "Sb", "Sb", "Sb", "O", "Al", "Al", "Al", "Al", "Al", "Al", "O", "Al", "O", "O", "O", "O", "O", "O", "O", "O", "O", "O", "O", "O", "O", "O", "O", "Co", "Co", "Co", "Co", "Co", "Co", "Co", "Co", "Co", "Co", "Co", "Co", "Co", "Co", "Co", "Co", "O", "O", "O", "O", "O", "O", "O", "O", "O", "O", "O", "O", "O", "O", "O", "O", "Pd", "Pd", "Pd", "Pd", "Pd", "Pd", "Pd", "Pd", "Pd", "Pd", "Pd", "Pd", "Pd", "Pd", "Pd", "Pd", "O", "O", "O", "O", "O", "O", "O", "O", "O", "O", "O", "O", "O", "O", "O", "O", "Co", "Co", "Co", "Co", "Co", "Co", "Co", "Co", "Co", "Co", "Co", "Co", "Co", "Co", "Co", "Co", "O", "O", "O", "O", "O", "O", "O", "O", "O", "O", "O", "O", "O", "O", "O", "O", "Pd", "Pd", "Pd", "Pd", "Pd", "Pd", "Pd", "Pd", "Pd", "Pd", "Pd", "Pd", "Pd", "Pd", "Pd", "Pd"], "cartesian_positions_angstrom": [[-7.35, 8.012, -15.517], [-7.617, 10.762, -15.52], [0.956, 4.766, -15.516], [-2.672, 14.041, -15.501], [-2.09, 8.539, -15.51], [-4.691, 9.709, -15.504], [-2.374, 11.309, -15.491], [0.36, 10.202, -15.479], [0.617, 7.499, -15.488], [-1.538, 3.074, -15.474], [-4.565, 6.954, -15.464], [-5.356, 15.142, -15.456], [-1.853, 5.839, -15.478], [0.125, 12.964, -15.468], [-5.074, 12.359, -15.44], [3.11, 9.116, -15.428], [-6.468, 9.491, -14.841], [-1.044, 7.26, -14.583], [-1.58, 12.744, -14.588], [1.674, 6.231, -14.586], [-6.279, 6.774, -14.584], [-1.321, 10.054, -14.578], [-6.814, 12.184, -14.578], [-0.85, 4.543, -14.571], [-3.768, 8.402, -14.562], [-4.345, 13.844, -14.537], [1.364, 8.944, -14.535], [-0.529, 1.849, -14.506], [1.099, 11.68, -14.512], [-4.619, 16.57, -14.49], [-4.028, 11.115, -14.48], [-3.506, 5.661, -14.488], [-0.593, 11.496, -13.63], [-2.49, 4.383, -13.61], [-5.608, 8.29, -13.59], [-6.187, 13.648, -13.54], [0.004, 5.989, -13.561], [-5.358, 5.481, -13.519], [-5.898, 10.808, -13.522], [-3.236, 12.653, -13.491], [2.183, 10.346, -13.497], [-2.679, 7.202, -13.498], [-2.945, 9.796, -13.498], [0.308, 3.396, -13.497], [-0.492, 8.699, -13.486], [-3.496, 15.231, -13.471], [2.458, 7.735, -13.455], [-8.439, 9.283, -13.078], [0.977, 4.829, -12.574], [-2.502, 13.995, -12.526], [-6.617, 9.412, -12.5], [-2.045, 8.59, -12.47], [2.938, 9.134, -12.396], [1.316, 5.096, -10.956], [-2.084, 3.835, -10.174], [-2.114, 7.908, -9.986], [-6.526, 8.34, -9.982], [-2.166, 14.065, -9.944], [2.249, 9.599, -9.908], [-6.643, 12.346, -9.851], [-0.038, 8.768, -8.584], [-4.184, 4.428, -8.576], [-4.431, 13.233, -8.59], [-4.212, 8.709, -8.561], [-0.076, 4.23, -8.391], [-0.001, 0.072, -8.453], [0.013, 2.135, -6.804], [0.042, 6.552, -6.997], [-0.052, 10.962, -7.0], [-4.35, 6.563, -6.936], [-4.343, 10.96, -7.048], [-4.415, 15.336, -6.946], [-6.555, 6.555, -5.408], [-6.555, 10.925, -5.408], [2.185, 6.555, -5.408], [-2.185, 2.185, -5.408], [-2.185, 6.555, -5.408], [-2.185, 10.925, -5.408], [-6.555, 8.74, -3.863], [2.185, 4.37, -3.863], [2.185, 8.74, -3.863], [-2.185, 4.37, -3.863], [-2.185, 8.74, -3.863], [-2.185, 13.11, -3.863], [-4.37, 4.37, -2.318], [-4.37, 8.74, -2.318], [-4.37, 13.11, -2.318], [0.0, 0.0, -2.318], [0.0, 4.37, -2.318], [0.0, 8.74, -2.318], [-4.37, 6.555, -0.772], [-4.37, 10.925, -0.772], [-4.37, 15.295, -0.772], [0.0, 2.185, -0.772], [0.0, 6.555, -0.772], [0.0, 10.925, -0.772], [-2.185, 2.185, 0.772], [-2.185, 6.555, 0.772], [-2.185, 10.925, 0.772], [-6.555, 6.555, 0.772], [-6.555, 10.925, 0.772], [2.185, 6.555, 0.772], [-2.185, 4.37, 2.318], [-2.185, 8.74, 2.318], [-2.185, 13.11, 2.318], [-6.555, 8.74, 2.318], [2.185, 4.37, 2.318], [2.185, 8.74, 2.318], [0.0, 0.0, 3.863], [0.0, 4.37, 3.863], [0.0, 8.74, 3.863], [-4.37, 4.37, 3.863], [-4.37, 8.74, 3.863], [-4.37, 13.11, 3.863], [0.0, 2.185, 5.408], [0.0, 6.555, 5.408], [0.0, 10.925, 5.408], [-4.37, 6.555, 5.408], [-4.37, 10.925, 5.408], [-4.37, 15.295, 5.408], [-6.556, 6.555, 6.961], [-6.557, 10.907, 6.965], [2.19, 6.56, 6.933], [-2.176, 2.199, 6.96], [-2.196, 6.537, 6.941], [-2.18, 10.936, 6.947], [-6.523, 13.125, 8.459], [-2.243, 8.734, 8.461], [2.208, 8.735, 8.472], [-2.11, 4.386, 8.53], [-2.233, 13.105, 8.528], [-6.58, 8.72, 8.532], [-4.35, 4.506, 9.974], [-0.012, 8.596, 9.93], [0.115, 4.485, 10.088], [-4.39, 8.833, 10.076], [-4.4, 17.326, 10.103], [-4.426, 13.205, 10.125], [-0.438, 10.918, 11.203], [0.006, 2.164, 11.419], [-4.069, 6.644, 11.542], [-4.723, 10.99, 11.67], [0.343, 6.621, 11.713], [-4.13, 15.26, 11.752], [1.123, 10.48, 12.586], [-1.87, 6.073, 13.125], [-1.849, 2.676, 13.166], [-7.044, 10.819, 13.418], [2.644, 6.325, 13.619], [-3.173, 11.184, 13.747], [-0.169, 10.15, 13.758], [-2.033, 4.373, 13.287], [-5.355, 6.74, 13.775], [-1.917, 10.007, 14.453], [-7.246, 9.47, 14.677], [1.116, 6.091, 14.734], [-1.91, 6.991, 14.715], [1.267, 3.301, 14.731], [-2.5, 12.531, 14.773], [-2.528, 15.376, 14.745], [3.242, 7.678, 14.733], [-1.414, 1.862, 14.751], [-4.667, 8.134, 14.78], [-5.216, 13.796, 14.758], [-4.452, 5.533, 14.817], [0.529, 8.867, 14.803], [-4.703, 10.973, 14.823], [0.239, 11.497, 14.888], [-0.28, 0.486, 15.693], [-3.282, 4.251, 15.847], [-4.389, 15.213, 15.776], [-1.101, 8.567, 15.793], [-3.563, 6.921, 15.819], [1.948, 4.801, 15.814], [1.646, 7.564, 15.808], [-6.298, 8.102, 15.814], [-0.578, 3.248, 15.828], [-0.836, 5.787, 15.832], [-4.124, 12.462, 15.854], [-1.687, 14.058, 15.859], [1.368, 10.294, 15.87], [-1.389, 11.344, 15.878], [-3.856, 9.634, 15.872], [-6.528, 10.815, 15.871], [-2.499, 5.653, 16.721], [-3.65, 16.695, 16.665], [-2.233, 3.042, 16.743], [0.498, 1.875, 16.695], [-0.066, 7.345, 16.714], [-2.782, 8.37, 16.72], [2.441, 9.032, 16.716], [0.24, 4.615, 16.746], [-3.102, 11.127, 16.758], [2.676, 6.292, 16.738], [-3.388, 13.942, 16.744], [-5.309, 6.788, 16.773], [-0.383, 10.033, 16.777], [-5.552, 9.52, 16.781], [-5.788, 12.272, 16.782], [-0.703, 12.787, 16.808], [0.212, 4.614, 18.751], [2.398, 9.013, 18.734], [-0.084, 7.354, 18.731], [-2.267, 2.996, 18.754], [-0.39, 10.056, 18.771], [-2.809, 8.405, 18.745], [-2.534, 5.687, 18.744], [-0.684, 12.791, 18.787], [-3.108, 11.157, 18.768], [-5.306, 6.787, 18.768], [-3.389, 13.919, 18.758], [-5.81, 12.269, 18.776], [-5.557, 9.522, 18.772], [-3.655, 16.657, 18.716], [2.65, 6.275, 18.746], [0.473, 1.876, 18.723], [0.17, 4.612, 20.743], [2.351, 8.987, 20.734], [-0.104, 7.346, 20.734], [-2.296, 2.972, 20.746], [-0.384, 10.076, 20.76], [-2.838, 8.437, 20.742], [-2.567, 5.704, 20.738], [-0.662, 12.804, 20.771], [-3.113, 11.168, 20.759], [-5.303, 6.796, 20.757], [-3.385, 13.9, 20.753], [-5.843, 12.26, 20.758], [-5.571, 9.529, 20.759], [-3.657, 16.63, 20.728], [2.625, 6.255, 20.74], [0.439, 1.882, 20.733], [1.197, 3.338, 21.689], [3.387, 7.713, 21.681], [0.928, 6.072, 21.682], [-1.257, 1.7, 21.686], [0.656, 8.801, 21.688], [-1.802, 7.163, 21.683], [-1.53, 4.431, 21.684], [0.381, 11.531, 21.697], [-2.078, 9.892, 21.697], [-4.264, 5.525, 21.693], [-2.354, 12.627, 21.706], [-4.811, 10.987, 21.698], [-4.536, 8.255, 21.691], [-2.627, 15.36, 21.694], [-5.084, 13.722, 21.691], [-7.27, 9.347, 21.686], [-6.514, 10.802, 22.634], [-4.324, 15.183, 22.633], [1.958, 4.799, 22.624], [-0.224, 0.428, 22.631], [1.695, 7.531, 22.626], [-0.768, 5.889, 22.624], [-0.501, 3.158, 22.635], [1.42, 10.256, 22.63], [-1.042, 8.616, 22.642], [-3.224, 4.253, 22.624], [-1.321, 11.349, 22.65], [-3.772, 9.712, 22.63], [-3.496, 6.982, 22.621], [-1.594, 14.088, 22.652], [-4.053, 12.448, 22.635], [-6.238, 8.077, 22.639], [-0.712, 5.907, 24.619], [1.377, 10.259, 24.622], [-1.046, 8.607, 24.648], [-3.292, 4.228, 24.607], [-1.331, 11.355, 24.644], [-3.758, 9.727, 24.616], [-3.563, 6.995, 24.605], [-1.603, 14.081, 24.658], [-4.066, 12.454, 24.618], [-6.24, 8.057, 24.636], [-4.343, 15.172, 24.632], [1.926, 4.791, 24.608], [-6.557, 10.781, 24.622], [-0.22, 0.433, 24.636], [1.664, 7.532, 24.622], [-0.527, 3.163, 24.639]]}}, {"contact_face": "(0001)", "contact_strains_percent": [-2.2, -5.9], "area_angstrom2": 95.5, "formula": "Al41Co45O93Pd30Sb35", "electron_barrier_eV": 1.29, "hole_barrier_eV": 0.28, "interface_energy_J_per_m2": -3.65, "rough_electron_barriers_at_the_semiconductors_upper_and_lower_faces_from_the_field_in_its_middle_eV": [1.03, 1.55], "k_mesh": [4, 4, 1], "largest_force_eV_per_angstrom": 0.126, "relaxation_settled": true, "thickest_mixed_layer_angstrom": 1.7, "contact_atoms": 168, "contact_atoms_over_3.6_angstrom_from_the_semiconductors": 97, "structure_from_the_learned_potential": {"lattice_angstrom": [[4.37, 8.74, 0.0], [-8.74, 4.37, 0.0], [3.842, 3.402, 39.288]], "species": ["O", "O", "O", "O", "O", "O", "O", "O", "O", "O", "O", "O", "O", "O", "O", "Co", "Co", "Co", "Co", "Co", "Co", "Co", "Co", "Co", "Co", "Co", "Co", "Co", "Co", "Co", "O", "O", "O", "O", "O", "O", "O", "O", "O", "O", "O", "O", "O", "Al", "Al", "Al", "Al", "Al", "Al", "O", "O", "O", "Sb", "Sb", "Sb", "Sb", "Sb", "Al", "Al", "Al", "Al", "Al", "Sb", "Sb", "Sb", "Sb", "Sb", "Al", "Al", "Al", "Al", "Al", "Sb", "Sb", "Sb", "Sb", "Sb", "Al", "Al", "Al", "Al", "Al", "Sb", "Sb", "Sb", "Sb", "Sb", "Al", "Al", "Al", "Al", "Al", "Sb", "Sb", "Sb", "Sb", "Sb", "Al", "Al", "Al", "Al", "Al", "Sb", "Sb", "Sb", "Sb", "Sb", "Al", "Al", "Al", "Al", "Al", "Sb", "Sb", "Sb", "Sb", "Sb", "O", "O", "Al", "Al", "Al", "Al", "Al", "O", "O", "O", "O", "O", "O", "O", "O", "O", "O", "O", "O", "O", "O", "O", "Co", "Co", "Co", "Co", "Co", "Co", "Co", "Co", "Co", "Co", "Co", "Co", "Co", "Co", "Co", "O", "O", "O", "O", "O", "O", "O", "O", "O", "O", "O", "O", "O", "O", "O", "Pd", "Pd", "Pd", "Pd", "Pd", "Pd", "Pd", "Pd", "Pd", "Pd", "Pd", "Pd", "Pd", "Pd", "Pd", "O", "O", "O", "O", "O", "O", "O", "O", "O", "O", "O", "O", "O", "O", "O", "Co", "Co", "Co", "Co", "Co", "Co", "Co", "Co", "Co", "Co", "Co", "Co", "Co", "Co", "Co", "O", "O", "O", "O", "O", "O", "O", "O", "O", "O", "O", "O", "O", "O", "O", "Pd", "Pd", "Pd", "Pd", "Pd", "Pd", "Pd", "Pd", "Pd", "Pd", "Pd", "Pd", "Pd", "Pd", "Pd"], "cartesian_positions_angstrom": [[-1.15, 9.972, -15.613], [-1.708, 7.364, -15.584], [-6.388, 8.274, -15.552], [-4.93, 3.888, -15.572], [-4.408, 6.524, -15.56], [-0.305, 2.998, -15.54], [-3.817, 9.141, -15.557], [-2.893, 2.102, -15.534], [-6.969, 5.547, -15.518], [-2.311, 4.73, -15.506], [0.872, 8.225, -15.477], [0.278, 5.597, -15.465], [2.943, 6.522, -15.461], [-0.816, 0.387, -15.459], [-3.201, 11.725, -15.464], [1.28, 2.714, -14.677], [-2.294, 8.796, -14.697], [-2.849, 6.303, -14.664], [-1.531, 11.418, -14.647], [-3.449, 3.55, -14.581], [0.332, 9.787, -14.577], [1.853, 5.338, -14.514], [-4.794, 7.979, -14.554], [-5.416, 5.341, -14.514], [-1.343, 1.858, -14.507], [2.421, 8.015, -14.496], [-0.807, 4.442, -14.479], [-0.214, 7.091, -14.475], [-4.236, 10.588, -14.472], [-8.017, 4.451, -14.436], [-5.951, 6.829, -13.486], [0.794, 4.146, -13.468], [-1.354, 5.927, -13.47], [-0.781, 8.59, -13.479], [-3.831, 5.131, -13.469], [-6.392, 4.105, -13.449], [1.39, 6.817, -13.419], [1.86, 9.558, -13.424], [-1.971, 3.244, -13.391], [0.294, 1.655, -13.384], [-4.803, 12.035, -13.358], [-5.355, 9.516, -13.338], [-2.604, 10.346, -13.157], [1.391, 2.807, -12.393], [2.843, 6.602, -12.37], [-2.65, 5.735, -12.198], [-2.042, 8.8, -12.19], [-2.761, 2.097, -12.113], [-1.723, 11.713, -12.08], [-4.456, 2.439, -11.98], [-2.97, 7.389, -11.869], [2.604, 6.986, -10.739], [-2.207, 4.067, -10.13], [2.271, 8.877, -10.085], [-6.597, 7.7, -9.942], [-6.561, 4.587, -9.864], [-2.127, 9.79, -9.774], [-4.313, 8.714, -8.664], [-0.029, 4.263, -8.6], [0.039, 8.808, -8.538], [-4.283, 4.367, -8.477], [-0.041, 0.034, -8.391], [-4.335, 2.2, -6.896], [-4.317, 6.587, -6.971], [-4.434, 10.871, -6.975], [-0.028, 2.212, -6.876], [0.005, 6.528, -7.057], [2.185, 6.555, -5.408], [-2.185, 2.185, -5.408], [-2.185, 6.555, -5.408], [-2.185, 10.925, -5.408], [-6.555, 6.555, -5.408], [2.185, 8.74, -3.863], [-2.185, 4.37, -3.863], [-2.185, 8.74, -3.863], [-6.555, 4.37, -3.863], [2.185, 4.37, -3.863], [-4.37, 8.74, -2.318], [0.0, 0.0, -2.318], [0.0, 4.37, -2.318], [0.0, 8.74, -2.318], [-4.37, 4.37, -2.318], [-4.37, 10.925, -0.772], [0.0, 2.185, -0.772], [0.0, 6.555, -0.772], [-4.37, 2.185, -0.772], [-4.37, 6.555, -0.772], [-2.185, 6.555, 0.772], [-2.185, 10.925, 0.772], [-6.555, 6.555, 0.772], [2.185, 6.555, 0.772], [-2.185, 2.185, 0.772], [-2.185, 8.74, 2.318], [-6.555, 4.37, 2.318], [2.185, 4.37, 2.318], [2.185, 8.74, 2.318], [-2.185, 4.37, 2.318], [0.0, 4.37, 3.863], [0.0, 8.74, 3.863], [-4.37, 4.37, 3.863], [-4.37, 8.74, 3.863], [-4.37, 13.11, 3.863], [0.0, 6.555, 5.408], [-4.37, 2.185, 5.408], [-4.37, 6.555, 5.408], [-4.37, 10.925, 5.408], [0.0, 2.185, 5.408], [-6.566, 6.435, 6.959], [2.186, 6.547, 6.949], [-2.161, 2.278, 6.926], [-2.178, 6.488, 6.967], [-2.213, 11.009, 6.963], [-2.266, 8.746, 8.388], [2.2, 8.818, 8.403], [2.122, 4.296, 8.416], [-2.142, 4.357, 8.583], [-6.611, 4.342, 8.643], [0.246, 9.194, 8.911], [-4.561, 8.295, 8.942], [-4.335, 3.964, 10.397], [-0.522, 9.607, 10.426], [-0.156, 0.177, 10.473], [-0.08, 4.339, 10.49], [-4.24, 7.893, 10.593], [-3.929, 2.293, 11.168], [-5.216, 6.702, 11.557], [-2.751, 7.501, 11.574], [-1.094, 3.196, 11.575], [-0.571, 5.718, 11.584], [-1.956, 10.094, 11.627], [-7.938, 5.703, 11.632], [2.733, 9.248, 11.638], [-4.094, 11.934, 11.635], [1.35, 4.014, 11.642], [-5.738, 4.032, 11.658], [-3.305, 4.834, 11.663], [-4.658, 9.246, 11.658], [-0.011, 8.43, 11.66], [2.027, 6.633, 11.702], [-2.226, 2.009, 12.63], [-1.099, 7.238, 12.648], [-6.321, 5.492, 12.665], [-2.507, 11.611, 12.662], [1.566, 8.115, 12.664], [-5.176, 10.743, 12.684], [-1.679, 4.612, 12.692], [-3.105, 8.996, 12.718], [-3.73, 6.346, 12.721], [-5.779, 8.125, 12.725], [0.958, 5.519, 12.717], [0.354, 2.847, 12.728], [-4.297, 3.704, 12.826], [-0.484, 9.874, 12.815], [-0.198, 0.237, 12.838], [0.436, 7.008, 13.663], [-2.166, 6.088, 13.673], [-3.581, 10.487, 13.679], [1.105, 9.632, 13.682], [-2.717, 3.444, 13.699], [-6.833, 6.947, 13.699], [-4.215, 7.851, 13.699], [-7.34, 4.339, 13.707], [-1.564, 8.681, 13.699], [-0.141, 4.344, 13.701], [-4.796, 5.22, 13.722], [2.502, 5.23, 13.711], [-0.744, 1.736, 13.724], [3.072, 7.808, 13.726], [-1.022, 11.323, 13.76], [-0.998, 11.323, 15.76], [-1.573, 8.696, 15.723], [-2.16, 6.085, 15.703], [-2.731, 3.461, 15.723], [-7.384, 4.338, 15.736], [-3.604, 10.46, 15.71], [-4.205, 7.838, 15.726], [-4.783, 5.216, 15.741], [-0.707, 1.714, 15.74], [3.083, 7.817, 15.736], [2.501, 5.21, 15.726], [-6.824, 6.955, 15.73], [1.07, 9.595, 15.714], [0.459, 6.971, 15.697], [-0.122, 4.337, 15.716], [-0.994, 11.328, 17.739], [-1.577, 8.703, 17.718], [-2.159, 6.083, 17.708], [-2.736, 3.464, 17.717], [-7.405, 4.334, 17.739], [-3.62, 10.448, 17.721], [-4.203, 7.824, 17.73], [-4.784, 5.211, 17.737], [-0.689, 1.702, 17.735], [3.09, 7.825, 17.731], [2.502, 5.201, 17.728], [-6.818, 6.95, 17.74], [1.054, 9.576, 17.716], [0.473, 6.956, 17.705], [-0.107, 4.329, 17.717], [-3.811, 2.313, 18.721], [-0.024, 8.43, 18.716], [-0.606, 5.81, 18.708], [-1.186, 3.186, 18.722], [-5.857, 4.063, 18.743], [-2.071, 10.177, 18.729], [-2.652, 7.556, 18.726], [-3.231, 4.94, 18.723], [-7.892, 5.806, 18.753], [-4.108, 11.924, 18.737], [-4.692, 9.302, 18.735], [-5.273, 6.683, 18.751], [2.598, 9.3, 18.734], [2.011, 6.682, 18.728], [1.43, 4.058, 18.74], [-2.264, 2.044, 19.718], [1.517, 8.16, 19.738], [0.934, 5.54, 19.729], [0.355, 2.917, 19.754], [-4.299, 3.79, 19.726], [-0.515, 9.906, 19.72], [-1.098, 7.286, 19.714], [-1.679, 4.669, 19.706], [-6.346, 5.538, 19.764], [-2.56, 11.652, 19.738], [-3.142, 9.033, 19.735], [-3.718, 6.411, 19.75], [-0.228, 0.289, 19.757], [-5.182, 10.779, 19.737], [-5.764, 8.162, 19.759], [-2.56, 11.661, 21.728], [-3.139, 9.004, 21.735], [-3.725, 6.4, 21.764], [-4.314, 3.792, 21.711], [-0.233, 0.277, 21.771], [-5.187, 10.772, 21.732], [-5.747, 8.154, 21.776], [-6.341, 5.542, 21.776], [-2.254, 2.036, 21.698], [1.526, 8.147, 21.746], [0.944, 5.521, 21.725], [0.36, 2.897, 21.766], [-0.53, 9.911, 21.709], [-1.09, 7.283, 21.701], [-1.672, 4.66, 21.681]]}, "structure_relaxed_in_r2scan": {"lattice_angstrom": [[4.37, 8.74, 0.0], [-8.74, 4.37, 0.0], [3.841, 3.403, 39.299]], "species": ["O", "O", "O", "O", "O", "O", "O", "O", "O", "O", "O", "O", "O", "O", "O", "Co", "Co", "Co", "Co", "Co", "Co", "Co", "Co", "Co", "Co", "Co", "Co", "Co", "Co", "Co", "O", "O", "O", "O", "O", "O", "O", "O", "O", "O", "O", "O", "O", "Al", "Al", "Al", "Al", "Al", "Al", "O", "O", "O", "Sb", "Sb", "Sb", "Sb", "Sb", "Al", "Al", "Al", "Al", "Al", "Sb", "Sb", "Sb", "Sb", "Sb", "Al", "Al", "Al", "Al", "Al", "Sb", "Sb", "Sb", "Sb", "Sb", "Al", "Al", "Al", "Al", "Al", "Sb", "Sb", "Sb", "Sb", "Sb", "Al", "Al", "Al", "Al", "Al", "Sb", "Sb", "Sb", "Sb", "Sb", "Al", "Al", "Al", "Al", "Al", "Sb", "Sb", "Sb", "Sb", "Sb", "Al", "Al", "Al", "Al", "Al", "Sb", "Sb", "Sb", "Sb", "Sb", "O", "O", "Al", "Al", "Al", "Al", "Al", "O", "O", "O", "O", "O", "O", "O", "O", "O", "O", "O", "O", "O", "O", "O", "Co", "Co", "Co", "Co", "Co", "Co", "Co", "Co", "Co", "Co", "Co", "Co", "Co", "Co", "Co", "O", "O", "O", "O", "O", "O", "O", "O", "O", "O", "O", "O", "O", "O", "O", "Pd", "Pd", "Pd", "Pd", "Pd", "Pd", "Pd", "Pd", "Pd", "Pd", "Pd", "Pd", "Pd", "Pd", "Pd", "O", "O", "O", "O", "O", "O", "O", "O", "O", "O", "O", "O", "O", "O", "O", "Co", "Co", "Co", "Co", "Co", "Co", "Co", "Co", "Co", "Co", "Co", "Co", "Co", "Co", "Co", "O", "O", "O", "O", "O", "O", "O", "O", "O", "O", "O", "O", "O", "O", "O", "Pd", "Pd", "Pd", "Pd", "Pd", "Pd", "Pd", "Pd", "Pd", "Pd", "Pd", "Pd", "Pd", "Pd", "Pd"], "cartesian_positions_angstrom": [[-1.121, 9.99, -15.61], [-1.714, 7.379, -15.562], [-6.384, 8.273, -15.553], [-4.911, 3.892, -15.558], [-4.39, 6.534, -15.542], [-0.295, 2.999, -15.534], [-3.795, 9.132, -15.54], [-2.892, 2.11, -15.529], [-6.954, 5.55, -15.512], [-2.295, 4.738, -15.507], [0.879, 8.22, -15.472], [0.283, 5.606, -15.458], [2.946, 6.52, -15.465], [-0.814, 0.383, -15.461], [-3.206, 11.732, -15.476], [1.291, 2.716, -14.657], [-2.277, 8.81, -14.647], [-2.837, 6.308, -14.63], [-1.519, 11.424, -14.635], [-3.435, 3.551, -14.563], [0.345, 9.799, -14.56], [1.859, 5.337, -14.508], [-4.772, 7.982, -14.528], [-5.401, 5.342, -14.504], [-1.341, 1.858, -14.505], [2.426, 8.009, -14.488], [-0.8, 4.443, -14.474], [-0.21, 7.096, -14.463], [-4.236, 10.588, -14.479], [-8.01, 4.45, -14.436], [-5.949, 6.832, -13.478], [0.809, 4.135, -13.457], [-1.349, 5.921, -13.454], [-0.769, 8.596, -13.46], [-3.815, 5.127, -13.453], [-6.396, 4.099, -13.444], [1.41, 6.813, -13.406], [1.875, 9.554, -13.421], [-1.955, 3.233, -13.386], [0.308, 1.655, -13.378], [-4.798, 12.021, -13.359], [-5.345, 9.512, -13.344], [-2.602, 10.32, -13.201], [1.405, 2.801, -12.352], [2.86, 6.581, -12.343], [-2.646, 5.742, -12.159], [-2.06, 8.786, -12.177], [-2.754, 2.087, -12.079], [-1.691, 11.696, -12.072], [-4.44, 2.428, -11.928], [-2.936, 7.376, -11.779], [2.631, 6.957, -10.713], [-2.187, 4.068, -10.133], [2.27, 8.868, -10.1], [-6.598, 7.67, -9.919], [-6.561, 4.539, -9.872], [-2.144, 9.812, -9.772], [-4.323, 8.726, -8.658], [-0.022, 4.26, -8.586], [0.04, 8.809, -8.532], [-4.268, 4.348, -8.476], [-0.044, 0.023, -8.39], [-4.333, 2.191, -6.895], [-4.324, 6.581, -6.982], [-4.437, 10.868, -6.97], [-0.027, 2.204, -6.879], [0.003, 6.526, -7.055], [2.185, 6.555, -5.408], [-2.185, 2.185, -5.408], [-2.185, 6.555, -5.408], [-2.185, 10.925, -5.408], [-6.555, 6.555, -5.408], [2.185, 8.74, -3.863], [-2.185, 4.37, -3.863], [-2.185, 8.74, -3.863], [-6.555, 4.37, -3.863], [2.185, 4.37, -3.863], [-4.37, 8.74, -2.318], [0.0, 0.0, -2.318], [0.0, 4.37, -2.318], [0.0, 8.74, -2.318], [-4.37, 4.37, -2.318], [-4.37, 10.925, -0.772], [0.0, 2.185, -0.772], [0.0, 6.555, -0.772], [-4.37, 2.185, -0.772], [-4.37, 6.555, -0.772], [-2.185, 6.555, 0.772], [-2.185, 10.925, 0.772], [-6.555, 6.555, 0.772], [2.185, 6.555, 0.772], [-2.185, 2.185, 0.772], [-2.185, 8.74, 2.318], [-6.555, 4.37, 2.318], [2.185, 4.37, 2.318], [2.185, 8.74, 2.318], [-2.185, 4.37, 2.318], [0.0, 4.37, 3.863], [0.0, 8.74, 3.863], [-4.37, 4.37, 3.863], [-4.37, 8.74, 3.863], [-4.37, 13.11, 3.863], [0.0, 6.555, 5.408], [-4.37, 2.185, 5.408], [-4.37, 6.555, 5.408], [-4.37, 10.925, 5.408], [0.0, 2.185, 5.408], [-6.564, 6.428, 6.948], [2.192, 6.542, 6.938], [-2.164, 2.273, 6.923], [-2.183, 6.447, 6.939], [-2.211, 11.033, 6.936], [-2.201, 8.74, 8.335], [2.197, 8.805, 8.417], [2.114, 4.288, 8.425], [-2.14, 4.356, 8.591], [-6.63, 4.35, 8.655], [0.184, 9.061, 8.882], [-4.56, 8.285, 8.939], [-4.34, 3.968, 10.347], [-0.544, 9.594, 10.393], [-0.162, 0.167, 10.449], [-0.062, 4.339, 10.472], [-4.227, 7.893, 10.582], [-3.968, 2.294, 10.971], [-5.204, 6.703, 11.559], [-2.744, 7.498, 11.57], [-1.079, 3.198, 11.572], [-0.557, 5.713, 11.581], [-1.954, 10.093, 11.639], [-7.94, 5.697, 11.632], [2.736, 9.249, 11.648], [-4.094, 11.936, 11.635], [1.359, 4.012, 11.644], [-5.726, 4.028, 11.674], [-3.304, 4.824, 11.656], [-4.652, 9.24, 11.659], [-0.007, 8.447, 11.665], [2.032, 6.639, 11.711], [-2.224, 2.011, 12.654], [-1.089, 7.241, 12.651], [-6.314, 5.491, 12.673], [-2.499, 11.612, 12.674], [1.572, 8.118, 12.679], [-5.172, 10.745, 12.691], [-1.669, 4.61, 12.691], [-3.095, 8.995, 12.72], [-3.722, 6.345, 12.716], [-5.77, 8.123, 12.732], [0.968, 5.518, 12.721], [0.361, 2.847, 12.732], [-4.282, 3.698, 12.825], [-0.469, 9.888, 12.814], [-0.195, 0.24, 12.84], [0.444, 7.006, 13.672], [-2.156, 6.087, 13.673], [-3.577, 10.483, 13.684], [1.11, 9.631, 13.696], [-2.704, 3.446, 13.709], [-6.824, 6.946, 13.705], [-4.204, 7.847, 13.703], [-7.333, 4.337, 13.715], [-1.555, 8.682, 13.705], [-0.133, 4.344, 13.703], [-4.788, 5.22, 13.723], [2.51, 5.225, 13.718], [-0.722, 1.734, 13.742], [3.076, 7.808, 13.736], [-1.013, 11.327, 13.767], [-0.992, 11.326, 15.762], [-1.569, 8.697, 15.725], [-2.154, 6.086, 15.708], [-2.721, 3.462, 15.73], [-7.377, 4.338, 15.742], [-3.598, 10.461, 15.718], [-4.2, 7.839, 15.728], [-4.778, 5.217, 15.741], [-0.691, 1.714, 15.749], [3.088, 7.82, 15.744], [2.506, 5.212, 15.733], [-6.817, 6.957, 15.735], [1.076, 9.599, 15.724], [0.463, 6.975, 15.706], [-0.119, 4.34, 15.721], [-0.987, 11.329, 17.747], [-1.57, 8.705, 17.727], [-2.153, 6.085, 17.716], [-2.732, 3.463, 17.728], [-7.4, 4.336, 17.748], [-3.614, 10.45, 17.732], [-4.197, 7.828, 17.736], [-4.779, 5.213, 17.742], [-0.685, 1.704, 17.749], [3.095, 7.828, 17.744], [2.508, 5.204, 17.738], [-6.814, 6.952, 17.746], [1.059, 9.578, 17.73], [0.477, 6.958, 17.718], [-0.103, 4.331, 17.726], [-3.806, 2.315, 18.739], [-0.019, 8.432, 18.733], [-0.601, 5.812, 18.724], [-1.181, 3.188, 18.739], [-5.85, 4.065, 18.754], [-2.064, 10.178, 18.743], [-2.645, 7.557, 18.738], [-3.225, 4.94, 18.735], [-7.887, 5.808, 18.766], [-4.102, 11.926, 18.752], [-4.686, 9.304, 18.749], [-5.267, 6.685, 18.76], [2.603, 9.302, 18.752], [2.017, 6.683, 18.744], [1.435, 4.06, 18.753], [-2.26, 2.044, 19.743], [1.521, 8.159, 19.756], [0.938, 5.539, 19.749], [0.36, 2.918, 19.771], [-4.295, 3.792, 19.747], [-0.511, 9.906, 19.745], [-1.094, 7.285, 19.734], [-1.676, 4.67, 19.724], [-6.34, 5.538, 19.778], [-2.554, 11.652, 19.753], [-3.136, 9.032, 19.754], [-3.713, 6.411, 19.762], [-0.223, 0.289, 19.777], [-5.177, 10.778, 19.757], [-5.76, 8.161, 19.775], [-2.558, 11.662, 21.748], [-3.13, 9.004, 21.761], [-3.723, 6.403, 21.78], [-4.309, 3.792, 21.743], [-0.231, 0.281, 21.795], [-5.182, 10.772, 21.757], [-5.745, 8.155, 21.794], [-6.338, 5.542, 21.794], [-2.252, 2.043, 21.734], [1.533, 8.153, 21.768], [0.951, 5.525, 21.754], [0.362, 2.897, 21.789], [-0.526, 9.916, 21.743], [-1.084, 7.288, 21.732], [-1.665, 4.664, 21.71]]}}], "notes_on_the_results": {"notes": ["at hole barriers under 0.00 eV the Fermi level is inside r²SCAN's own valence band, whose holes may hold the barrier up", "in 2 of its 3 cells the two crystals have mixed, so the interface isn't abrupt: the barrier there is that of the mixed layer found, and not of the contact's own crystal and face, and the interface energy includes the heat of that reaction, as far as this thin cell and short search let it go", "the search could add or remove atoms at the chemical potentials given, as if from a reservoir, and the interface energy includes what that gained; had the two crystals been their only source, with pure elements left over, the same cells would give −1.26 J/m², or less if those elements reacted in turn"]}, "run_times": ["structure search with the learned potential PET-MAD, 3 runs (244 to 281 atoms): 1,395 to 1,782 s each on 16 vCPUs (AMD EPYC).", "r²SCAN relaxation in our DFT code, 2 runs (280 to 281 atoms): 577 to 2,815 s each on 60 vCPUs (Intel Xeon).", "r²SCAN single point in our DFT code (281 atoms): 2,384 s on 60 vCPUs (Intel Xeon).", "r²SCAN single point in our DFT code, 2 runs (244 to 280 atoms): 314 to 430 s each on 60 vCPUs (AMD EPYC, Intel Xeon).", "r²SCAN relaxation in our DFT code (244 atoms): 733 s on 16 vCPUs (AMD EPYC)."]}